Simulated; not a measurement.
{"title": "Si₂Cl₆(g) + H* → SiCl₃* + SiHCl₃(g), at a surface Ge atom next to Si on H-covered Si(001)-2×1", "sort": "exchange with a surface group", "process": "epitaxy on Si from the vapour, or its doping, pretreatment or contamination", "equation": "Si₂Cl₆(g) + H* → SiCl₃* + SiHCl₃(g)", "surface": "H-covered Si(001)-2×1: rows of dimers, eight to a cell. Each dangling bond bears H. The site is the two atoms of one dimer (Ge and Si), which each bear H. The step takes place at the first of those two atoms. In the equation, * marks a group on the surface.", "molecules": ["hexachlorodisilane"], "series": [{"series": "exchange with a surface group, as the reaction changes (crystal: Si; face: (001)-2×1; cover of the other sites: H; at a surface Ge atom next to Si)", "what_changes": "the reaction", "here": "Si₂Cl₆(g) + H* → SiCl₃* + SiHCl₃(g)"}, {"series": "exchange with a surface group, as the site's atoms change (reaction: Si₂Cl₆(g) + H* → SiCl₃* + SiHCl₃(g); crystal: Si; face: (001)-2×1; cover of the other sites: H)", "what_changes": "the site's atoms", "here": "at a surface Ge atom next to Si"}], "method": {"slab": "The slab has 7 atomic layers, and was built at the bulk's r²SCAN+rVV10 lattice constants. Its lowest two layers are held, as is the underside's ending of H. The top's reconstruction and cover were chosen, and weren't tested against others. For this record DFT relaxed all but the 64 held atoms of the slab's 160 (GeSi₁₁₁H₄₈), in a periodic cell of 15.37 by 15.37 Å at 90° (2.36 nm²) that is 27.5 Å high. Any DFT that went into making the slab beforehand, as for its lattice constants, was done in our DFT code, another plane-wave PAW code.", "dft": "Plane-wave PAW DFT in VASP 6.6.1, with a cutoff of 500 eV, the single k-point (0.25, 0.25), Gaussian smearing of 0.02 eV and a dipole correction. Each gas is one molecule in a box, at the same cutoff. The PAW datasets are VASP's Cl_h, Ge_d, H_GW and Si, whose projectors are applied in real space on slabs. Structures were converged on r²SCAN+rVV10's own forces, to 0.03 eV/Å unless a doubt says otherwise, by our optimiser, in which a learned potential only chooses the next point. Each energy is then a single point from a fresh start, with its total moment held at a whole number. Where a closed shell on a slab had orbitals that polarise easily, or a narrow gap, a start with opposed moments was tried too, and a triplet if that won, if the gap was narrow or, in r²SCAN+rVV10, if one atom had filled and empty levels close together. A molecule with a small gap was tried at other total moments. Other methods began from r²SCAN+rVV10's moments, and on a slab kept an open shell's total. The lowest state is given, and that search can miss a lower one. The values in HSE06-D3(BJ), rev-vdW-DF2 and RPBE are such single points on r²SCAN+rVV10's structures, and not those methods' own minima or saddles. RPBE has no dispersion term, so can put a state that dispersion binds, as it does a large adsorbed molecule, far too high. Short launches in RPBE start each run, seed its spins, and print the charges of r²SCAN+rVV10's orbitals, which they then hold still. Their energies and forces, of which VASP can warn, aren't used.", "search": "Paths were searched with the potential PET-MAD (PET-MAD-S 1.6, learned from r²SCAN without spin), with D3(BJ) added. From 1 choice of reacting atoms it relaxed 105 poses with the bonds half made, tried to climb from 12 of them to saddles, and drove the bonds from 10 other starts, and found 3 paths, repeats included. 2 of the lowest paths were then tried in DFT. The record gives one that runs downhill from the gas if there is one, and otherwise the lowest, preferring those without side reactions. Each saddle has a negative curvature in DFT, and was followed down on both sides. A lower path, or another reaction altogether, may exist. Any barrier between the gas and the path's start wasn't searched for in DFT.", "clusters": "A value “on a cluster” is the slab's in HSE06-D3(BJ), plus the named method's less HSE06-D3(BJ)'s on H10Cl6GeSi5, which is cut from each structure around the reacting atoms, with H on its 8 cut bonds. A gas is its own cluster. Those runs are PySCF's, all-electron and scalar-relativistic (X2C), with density fitting and no counterpoise correction. The functionals are in x2c-TZVPPall with added diffuse functions, and the VV10 and rVV10 terms are evaluated on densities that were converged without them. Whatever the cluster leaves out, such as most of a molecule's binding by dispersion, stays the hybrid's. As a test of the cut, the change from r²SCAN+rVV10 to HSE06-D3(BJ) in the barrier differs by 0.04 eV between cluster and slab, or 2% of that value. In six other cases, ωB97M-V's values on a cluster lay a mean 0.07 eV (6%) from its values on the whole slab in our DFT code, mostly binding more, and 0.19 eV (25%) for one adsorption.", "zero_point_terms": "They are harmonic, from the vibrations of 14 atoms at and around the reacting bonds, with all the others held. Each is for r²SCAN+rVV10's own states, and needn't suit a method whose value is between others. DFT's are from central differences of 0.03 Å, which soften the turning of an X–H, so that a free H₂'s or HF's reads up to about 200i cm⁻¹. "}, "known_errors": ["This sort of step hasn't been checked against measurements. Where 17 of our saddles' energies from the gas were set against experiments, mostly for small molecules on silicon and metals, r²SCAN+rVV10 was off by 0.38 eV on average (70% of their mean size), and too low in 16. On the same structures the error was 0.30 eV (55%) in rev-vdW-DF2, 0.28 eV (51%) in RPBE. These checks, and any counts of repeated searches, are from calculations in our DFT code, another code. On our DFT code's structures for 81 cases, VASP's barriers and energies differed from that code's by a mean 0.016 eV in r²SCAN+rVV10 (1.4% of their mean size), by 0.009 eV or less in HSE06-D3(BJ) and RPBE (under 1%), and by 0.031 eV in rev-vdW-DF2 (3%). In the 38 quickest of 64 cases that were repeated whole, r²SCAN+rVV10's values differed by a median 0.013 eV (1%). But three of those searches ended with another path or site, and had values up to fourfold, or 1.5 eV, apart.", "In 94 random steps of this kind, a second search with two to four times the tries found a path more than 0.1 eV lower, or one with no barrier, in 6, where barriers averaged 1.0 eV. Six slower ones hadn't ended, and neither search can find a mechanism that wasn't among its routes.", "In our DFT code, a finer k-mesh moved barriers and reaction energies by under 0.01 eV on average (under 1%), and by 0.17 eV at most.", "Energies are electronic ones, extrapolated to no smearing, with no zero-point, thermal or entropy terms and no spin–orbit coupling. They hold for this slab and coverage, and the slab's size wasn't varied for this case."], "doubts": ["Some of these results are doubtful; see the notes after them."], "reacting_bonds": {"site_and_mechanism": "the two bonds swap partners", "bonds_to_form": ["Si161–Ge11", "Si162–H159"], "bonds_to_break": ["Si161–Si162", "Ge11–H159"]}, "outcome": "One saddle was found on the path.", "values": [{"quantity": "barrier", "definition": "The energy of the saddle less that of the path's start.", "eV": {"r²SCAN+rVV10": 2.32, "HSE06-D3(BJ)": 2.36, "rev-vdW-DF2": 2.1, "RPBE": 2.43, "ωB97M-V on a cluster": 2.77}, "agreement": "The slab's 3 methods with dispersion span 0.26 eV, or 11% of r²SCAN+rVV10's value.", "zero_point_term_to_add_eV": {"r²SCAN+rVV10": -0.04}}, {"quantity": "saddle's energy from the gas", "definition": "The energy of the saddle less that of the reactants apart. It's negative where the saddle lies below the gas's level.", "eV": {"r²SCAN+rVV10": 1.84, "HSE06-D3(BJ)": 1.68, "rev-vdW-DF2": 1.61, "RPBE": 3.01, "ωB97M-V on a cluster": 2.12}, "agreement": "The slab's 3 methods with dispersion agree on the sign, and span 0.23 eV, or 12% of r²SCAN+rVV10's value. RPBE, without dispersion, has the same sign as r²SCAN+rVV10.", "zero_point_term_to_add_eV": {"r²SCAN+rVV10": -0.02}}, {"quantity": "reverse barrier", "definition": "The energy of the saddle less that of the path's end.", "eV": {"r²SCAN+rVV10": 2.79, "HSE06-D3(BJ)": 2.9, "rev-vdW-DF2": 2.58, "RPBE": 2.91, "ωB97M-V on a cluster": 3.34}, "agreement": "The slab's 3 methods with dispersion span 0.32 eV, or 11% of r²SCAN+rVV10's value.", "zero_point_term_to_add_eV": {"r²SCAN+rVV10": -0.06}}, {"quantity": "largest rise", "definition": "Each method's own largest rise from one state to a later one, between the reactants and the products, among the states that it calculated. In r²SCAN+rVV10 it's from the path's start to the saddle.", "eV": {"r²SCAN+rVV10": 2.32, "HSE06-D3(BJ)": 2.36, "rev-vdW-DF2": 2.1, "RPBE": 3.01, "ωB97M-V on a cluster": 2.77}, "agreement": "The slab's 3 methods with dispersion span 0.26 eV, or 11% of r²SCAN+rVV10's value.", "zero_point_term_to_add_eV": {"r²SCAN+rVV10": -0.04}}, {"quantity": "adsorption energy", "definition": "The energy of the path's start less that of the reactants apart. It's negative where the gas binds, before it reacts. Only places near the reacting sites were searched.", "eV": {"r²SCAN+rVV10": -0.48, "HSE06-D3(BJ)": -0.68, "rev-vdW-DF2": -0.49, "RPBE": 0.59, "ωB97M-V on a cluster": -0.65}, "agreement": "The slab's 3 methods with dispersion agree on the sign, and span 0.20 eV, or 42% of r²SCAN+rVV10's value. RPBE, without dispersion, has the opposite sign to r²SCAN+rVV10.", "zero_point_term_to_add_eV": {"r²SCAN+rVV10": 0.02}}, {"quantity": "reaction energy", "definition": "The energy of the products apart less that of the reactants apart. It's negative where the step releases energy. The surface after was relaxed from this path's end, and may not be in its lowest form.", "eV": {"r²SCAN+rVV10": -0.64, "HSE06-D3(BJ)": -0.79, "rev-vdW-DF2": -0.65, "RPBE": -0.14, "ωB97M-V on a cluster": -0.83}, "agreement": "The slab's 3 methods with dispersion agree on the sign, and span 0.15 eV, or 23% of r²SCAN+rVV10's value. RPBE, without dispersion, has the same sign as r²SCAN+rVV10.", "zero_point_term_to_add_eV": {"r²SCAN+rVV10": 0.03}}, {"quantity": "reaction energy before anything leaves", "definition": "The energy of the path's end less that of the reactants apart.", "eV": {"r²SCAN+rVV10": -0.95, "HSE06-D3(BJ)": -1.22, "rev-vdW-DF2": -0.97, "RPBE": 0.1, "ωB97M-V on a cluster": -1.22}, "agreement": "The slab's 3 methods with dispersion agree on the sign, and span 0.27 eV, or 28% of r²SCAN+rVV10's value. RPBE, without dispersion, has the opposite sign to r²SCAN+rVV10.", "zero_point_term_to_add_eV": {"r²SCAN+rVV10": 0.04}}, {"quantity": "desorption energy of what leaves", "definition": "The energy of the products apart less that of the path's end. It includes the surface's relaxation afterwards, and no barrier to it was searched for.", "eV": {"r²SCAN+rVV10": 0.31, "HSE06-D3(BJ)": 0.43, "rev-vdW-DF2": 0.33, "RPBE": -0.24, "ωB97M-V on a cluster": 0.4}, "agreement": "The slab's 3 methods with dispersion agree on the sign, and span 0.12 eV, or 39% of r²SCAN+rVV10's value. RPBE, without dispersion, has the opposite sign to r²SCAN+rVV10.", "zero_point_term_to_add_eV": {"r²SCAN+rVV10": -0.01}}], "rate_constants": {"about": "log₁₀ of rates in s⁻¹ over one saddle at one site, by harmonic transition-state theory. Each takes its method's energies, and r²SCAN+rVV10's quantum vibrations of the atoms that the zero-point terms cover, with those under 50 cm⁻¹ raised to that. The spread is that of the methods with dispersion. It isn't the whole error, since tunnelling, other paths, anharmonic motion and the other atoms' entropy are left out. None is given where a barrier is too low for the theory, or from a molecule that the method binds by under 3kT. They haven't been checked against measurements, and aren't rates of growth or etching.", "tables": [{"of": "From the gas over the saddle. It's for a free site and an ideal gas at 1 Torr, and holds while adsorbed molecules mostly desorb again. None is given where they would mostly fill the site.", "rates": [{"celsius": 400, "log10_per_second": {"r²SCAN+rVV10": -13.3, "HSE06-D3(BJ)": -12.1, "rev-vdW-DF2": -11.6, "RPBE": -22.1, "ωB97M-V on a cluster": -15.4}, "spread_in_decades": 3.8}, {"celsius": 600, "log10_per_second": {"r²SCAN+rVV10": -9.9, "HSE06-D3(BJ)": -9.0, "rev-vdW-DF2": -8.6, "RPBE": -16.7, "ωB97M-V on a cluster": -11.5}, "spread_in_decades": 2.9}, {"celsius": 800, "log10_per_second": {"r²SCAN+rVV10": -7.8, "HSE06-D3(BJ)": -7.0, "rev-vdW-DF2": -6.7, "RPBE": -13.3, "ωB97M-V on a cluster": -9.1}, "spread_in_decades": 2.4}, {"celsius": 1000, "log10_per_second": {"r²SCAN+rVV10": -6.3, "HSE06-D3(BJ)": -5.6, "rev-vdW-DF2": -5.4, "RPBE": -10.9, "ωB97M-V on a cluster": -7.4}, "spread_in_decades": 2.0}]}, {"of": "From the path's start over the saddle. The molecule can desorb instead, so this doesn't rank gases by how readily they react.", "rates": [{"celsius": 400, "log10_per_second": {"r²SCAN+rVV10": -4.0, "HSE06-D3(BJ)": -4.3, "rev-vdW-DF2": -2.3, "RPBE": null, "ωB97M-V on a cluster": -7.4}, "spread_in_decades": 5.1}, {"celsius": 600, "log10_per_second": {"r²SCAN+rVV10": 0.0, "HSE06-D3(BJ)": -0.3, "rev-vdW-DF2": 1.2, "RPBE": null, "ωB97M-V on a cluster": -2.6}, "spread_in_decades": 3.8}, {"celsius": 800, "log10_per_second": {"r²SCAN+rVV10": 2.5, "HSE06-D3(BJ)": 2.3, "rev-vdW-DF2": 3.5, "RPBE": null, "ωB97M-V on a cluster": 0.3}, "spread_in_decades": 3.2}, {"celsius": 1000, "log10_per_second": {"r²SCAN+rVV10": 4.2, "HSE06-D3(BJ)": 4.0, "rev-vdW-DF2": 5.0, "RPBE": null, "ωB97M-V on a cluster": 2.4}, "spread_in_decades": 2.6}]}, {"of": "Backwards from the path's end over the saddle. The molecule can desorb instead, so this doesn't rank gases by how readily they react.", "rates": [{"celsius": 400, "log10_per_second": {"r²SCAN+rVV10": -7.9, "HSE06-D3(BJ)": -8.7, "rev-vdW-DF2": -6.3, "RPBE": null, "ωB97M-V on a cluster": -12.0}, "spread_in_decades": 5.7}, {"celsius": 600, "log10_per_second": {"r²SCAN+rVV10": -3.2, "HSE06-D3(BJ)": -3.8, "rev-vdW-DF2": -2.0, "RPBE": null, "ωB97M-V on a cluster": -6.4}, "spread_in_decades": 4.4}, {"celsius": 800, "log10_per_second": {"r²SCAN+rVV10": -0.2, "HSE06-D3(BJ)": -0.7, "rev-vdW-DF2": 0.8, "RPBE": null, "ωB97M-V on a cluster": -2.8}, "spread_in_decades": 3.6}, {"celsius": 1000, "log10_per_second": {"r²SCAN+rVV10": null, "HSE06-D3(BJ)": 1.4, "rev-vdW-DF2": null, "RPBE": null, "ωB97M-V on a cluster": -0.3}}]}]}, "notes": ["HSE06-D3(BJ)'s exact exchange is on VASP's coarser grid (PRECFOCK = Fast). "], "states": {"about": "All of these are r²SCAN+rVV10's, unless a key names another method. An atom's number is its place in the cell, and a bonded neighbour is any atom within about 1.3 times the sum of the covalent radii, which at a saddle can be a mere contact. Energies count from the surface before the step, with any arriving gas far away. An imaginary wavenumber is from DFT's curvature along a direction that the optimiser's model gave, so its size is roughly a lower limit. Stiff vibrations are the harmonic ones above 1300 cm⁻¹, of the atoms around the reacting bonds alone. A slab's gap and edges are those of the whole thin slab at its k-points, surface states and underside included, so they aren't the material's own. Those points omit Γ, so they can overstate even the slab's gap, and serve only to compare states. Where a molecule has no bound empty level, its LUMO is a state of its box. The dipole is the whole cell's, and is positive where its positive end is on top. Bader's charges are left out where their basins were doubtful, and on a slab with covalent bonds between like atoms, where their signs can mislead. Hirshfeld's are on another scale, and are usually several times smaller. ", "in_order": [{"state": "the surface before the step", "is": "a minimum", "lengths_Å": {"Ge11–H159": 1.54}, "stiff_vibrations_per_cm": [2063, 2158], "bonded_neighbours_Å": {"Ge11": "H159 1.54, Si23 2.39, Si27 2.39, Si12 2.45", "H159": "Ge11 1.54"}, "hirshfeld_charges_e": {"Ge11": 0.05, "H159": -0.06}, "gap_eV": {"r²SCAN+rVV10": 1.98, "HSE06-D3(BJ)": 2.42}, "band_edges_from_the_vacuum_eV": {"r²SCAN+rVV10": {"highest_filled": -5.38, "lowest_empty": -3.39}, "HSE06-D3(BJ)": {"highest_filled": -5.61, "lowest_empty": -3.2}}, "dipole_e_Å": 0.21}, {"state": "the arriving gas", "is": "a molecule of Si₂Cl₆", "lengths_Å": {"Si161–Si162": 2.33}, "bonded_neighbours_Å": {"Si161": "Cl167 2.03, Cl166 2.03, Cl168 2.03, Si162 2.33", "Si162": "Cl163 2.03, Cl164 2.03, Cl165 2.03, Si161 2.33"}, "hirshfeld_charges_e": {"Si161": 0.26, "Si162": 0.26}, "homo_lumo_gap_eV": {"r²SCAN+rVV10": 6.09, "HSE06-D3(BJ)": 6.82}}, {"state": "the path's start", "is": "a minimum", "energy_eV": -0.48, "lengths_Å": {"Si161–Ge11": 4.18, "Si162–H159": 2.76, "Si161–Si162": 2.36, "Ge11–H159": 1.54}, "stiff_vibrations_per_cm": [2065, 2177], "bonded_neighbours_Å": {"Ge11": "H159 1.54, Si27 2.39, Si23 2.39, Si12 2.44", "H159": "Ge11 1.54", "Si161": "Cl167 2.03, Cl166 2.04, Cl168 2.04, Si162 2.36", "Si162": "Cl165 2.03, Cl163 2.04, Cl164 2.04, Si161 2.36"}, "hirshfeld_charges_e": {"Ge11": 0.04, "H159": -0.09, "Si161": 0.27, "Si162": 0.27}, "gap_eV": {"r²SCAN+rVV10": 1.98, "HSE06-D3(BJ)": 2.41}, "dipole_e_Å": 0.16}, {"state": "the saddle", "is": "a saddle", "energy_eV": 1.84, "lengths_Å": {"Si161–Ge11": 2.93, "Si162–H159": 1.9, "Si161–Si162": 2.92, "Ge11–H159": 2.25}, "angles_deg": {"Si162–Si161–Ge11": 86, "H159–Ge11–Si161": 32, "Si161–Si162–H159": 29, "Ge11–H159–Si162": 146}, "imaginary_wavenumber_per_cm": 878, "stiff_vibrations_per_cm": [1916, 2198], "bonded_neighbours_Å": {"Ge11": "Si27 2.41, Si23 2.41, Si12 2.48, Si161 2.93", "H159": "Si161 1.55, Si162 1.90", "Si161": "H159 1.55, Cl166 2.04, Cl168 2.04, Cl167 2.07, Si162 2.92, Ge11 2.93", "Si162": "H159 1.90, Cl165 2.04, Cl163 2.05, Cl164 2.05, Si161 2.92"}, "hirshfeld_charges_e": {"Ge11": 0.0, "H159": -0.07, "Si161": 0.3, "Si162": 0.29}, "gap_eV": {"r²SCAN+rVV10": 1.5, "HSE06-D3(BJ)": 1.91}, "dipole_e_Å": 0.14, "other_bonds_since_the_reactants": "H159–Si161 formed"}, {"state": "the path's end", "is": "a minimum", "energy_eV": -0.95, "lengths_Å": {"Si161–Ge11": 2.37, "Si162–H159": 1.47, "Si161–Si162": 5.24, "Ge11–H159": 4.11}, "stiff_vibrations_per_cm": [2176, 2295], "bonded_neighbours_Å": {"Ge11": "Si161 2.37, Si27 2.40, Si23 2.40, Si12 2.45", "H159": "Si162 1.47", "Si161": "Cl167 2.05, Cl166 2.05, Cl168 2.05, Ge11 2.37", "Si162": "H159 1.47, Cl164 2.03, Cl165 2.03, Cl163 2.04"}, "hirshfeld_charges_e": {"Ge11": -0.02, "H159": -0.07, "Si161": 0.27, "Si162": 0.34}, "gap_eV": {"r²SCAN+rVV10": 1.98, "HSE06-D3(BJ)": 2.41}, "dipole_e_Å": -0.06}, {"state": "the surface after the step", "is": "a minimum", "lengths_Å": {"Si161–Ge11": 2.37}, "stiff_vibrations_per_cm": [2167], "bonded_neighbours_Å": {"Ge11": "Si161 2.37, Si27 2.40, Si23 2.40, Si12 2.45", "Si161": "Cl167 2.05, Cl166 2.05, Cl168 2.05, Ge11 2.37"}, "hirshfeld_charges_e": {"Ge11": -0.02, "Si161": 0.27}, "gap_eV": {"r²SCAN+rVV10": 1.98, "HSE06-D3(BJ)": 2.41}, "band_edges_from_the_vacuum_eV": {"r²SCAN+rVV10": {"highest_filled": -5.53, "lowest_empty": -3.55}, "HSE06-D3(BJ)": {"highest_filled": -5.78, "lowest_empty": -3.36}}, "dipole_e_Å": 0.02}, {"state": "the leaving gas", "is": "a molecule of SiHCl₃", "lengths_Å": {"Si162–H159": 1.47}, "stiff_vibrations_per_cm": [2301], "bonded_neighbours_Å": {"H159": "Si162 1.47", "Si162": "H159 1.47, Cl165 2.03, Cl163 2.03, Cl164 2.03"}, "hirshfeld_charges_e": {"H159": -0.06, "Si162": 0.35}, "homo_lumo_gap_eV": {"r²SCAN+rVV10": 7.49, "HSE06-D3(BJ)": 8.24}}]}, "structures": {"about": "Positions in Å of the reacting groups and the atoms that hold them, with the vacuum along +z. The slab is periodic in its plane, so two bonded atoms may be printed a cell apart. The minima and saddles are r²SCAN+rVV10's.", "the path's start": "Ge11 8.44 7.69 14.97; Si12 10.88 7.69 14.98; Si23 7.79 5.74 13.76; Si27 7.79 9.64 13.76; H159 7.89 7.69 16.41; Si161 6.35 7.71 18.60; Si162 8.66 7.71 19.05; Cl163 9.55 6.03 18.32; Cl164 9.55 9.38 18.29; Cl165 8.92 7.73 21.07; Cl166 5.81 6.02 17.59; Cl167 5.34 7.72 20.36; Cl168 5.81 9.38 17.57", "the saddle": "Ge11 8.41 7.69 15.08; Si12 10.88 7.69 14.98; Si23 7.80 5.74 13.79; Si27 7.80 9.64 13.79; H159 8.26 7.69 17.32; Si161 6.72 7.70 17.46; Si162 9.22 7.68 18.96; Cl163 10.21 5.99 18.35; Cl164 10.22 9.37 18.37; Cl165 9.14 7.67 21.00; Cl166 5.92 5.94 16.81; Cl167 6.02 7.71 19.41; Cl168 5.92 9.45 16.79", "the path's end": "Ge11 8.39 7.69 14.98; Si12 10.84 7.70 15.00; Si23 7.79 5.73 13.76; Si27 7.79 9.65 13.74; H159 10.53 5.69 17.86; Si161 7.32 7.81 17.09; Si162 11.70 5.43 18.71; Cl163 13.41 5.72 17.65; Cl164 11.68 6.69 20.29; Cl165 11.64 3.51 19.37; Cl166 6.24 6.11 17.48; Cl167 8.63 8.11 18.64; Cl168 5.98 9.37 17.13"}, "notes_on_the_results": {"doubts": ["Another proposed path, which might be lower, came to nothing in DFT. It reacted in another way first."]}, "run_times": ["relaxations with the learned potential PET-MAD and D3(BJ) (160 atoms): 31 s on 8 vCPUs (AMD EPYC).", "search for the step's paths with the learned potential PET-MAD and D3(BJ) (168 atoms): 4,010 s on 16 vCPUs (AMD EPYC).", "single points of a molecule or a capped cluster in HSE06-D3(BJ), ωB97M-V, r²SCAN+rVV10, in a triple-zeta basis, in PySCF, 4 runs (5 to 17 atoms): 35 to 166 s each on 8 vCPUs (AMD EPYC).", "single points of a molecule or a capped cluster in HSE06-D3(BJ), ωB97M-V, r²SCAN+rVV10, in a triple-zeta basis, in PySCF, 3 runs (22 atoms): 252 to 302 s each on 16 vCPUs (AMD EPYC)."]}